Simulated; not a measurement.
{"formula": "CrMnNi2", "space_group": "I-4m2", "property": "magnetic ground state among collinear orders", "method": {"name": "r²SCAN", "program": "dft", "known_error": "On metals of V to Ni other than oxides and halides in our tests, it told rightly whether a magnet has a net moment or is an antiferromagnet in 82 of 96, made strong magnets' net moments 14% too large on average, and gave moments to 13 of 22 that have no magnetic order. Its competing phases and elements may have used any of our builds. Put on one zero, their energies agreed within 0.13 meV per atom in nine of ten, but about one magnetic run in fifty ended in another state."}, "notes": ["The moments are spins alone, and a site's is that within a sphere whose radius is about 0.4 of its atom's shortest bond.", "A label such as Ni1 counts that element's sites, in the structure's order.", "Moments that are too large can reverse the polarisation's sign, as they do in iron.", "r²SCAN puts the magnetic metals Cr, Fe and Co too low in energy beside many of their compounds, so one that has been made can seem unstable, most of all where that element is among its competing phases.", "In our tests r²SCAN made most magnetic metals' net moments too large, a few by over half. A weak moment can be several times too large, and even a large one may not be real."], "caution": "Some of these results are doubtful; see the notes after them.", "structure": {"cell": {"a": 3.621, "c": 7.265}, "sites": [["Cr", "2a", 0, 0, 0], ["Mn", "2c", 0, 0.5, 0.25], ["Ni", "2b", 0, 0, 0.5], ["Ni", "2d", 0, 0.5, 0.75]], "relaxed_in": "r²SCAN", "starting_structure": "a calculated one from the Alexandria database"}, "values": {"magnetic_order": "ferrimagnetic", "kind_of_order_is_decided_in_this_method": true, "net_moment_μB_per_formula_unit": 1.05, "magnetisation_T": 0.26, "site_moments_μB": {"Cr": -2.93, "Mn": 3.41, "Ni1": 0.37, "Ni2": 0.49}, "spin_polarisation_at_fermi_level_percent": -73, "list_of_orders": [{"order": "the ground state's order (spins opposed in all of the Cr–Mn pairs at 2.56 Å and none of the Cr–Cr pairs at 3.62 Å)", "energy_meV_per_magnetic_atom": -446}, {"order": "spins opposed in half of the Cr–Mn pairs at 2.56 Å and none of the Cr–Cr pairs at 3.62 Å", "energy_meV_per_magnetic_atom": -342}, {"order": "spins opposed in 3/4 of the Cr–Mn pairs at 2.56 Å and half of the Cr–Cr pairs at 3.62 Å", "energy_meV_per_magnetic_atom": -250}, {"order": "parallel spins (1.7 μB on Cr)", "energy_meV_per_magnetic_atom": 0}]}, "ground_state": {"method": "r²SCAN", "program": "dft", "energy_above_hull_meV_per_atom": 105}, "notes_on_the_results": {"notes": ["By their coarse meshes of k-points, the list's energies can be several meV off.", "The polarisation is averaged over about 0.1 eV, and is negative since it favours the minority spin.", "Spins are opposed in all of the Cr–Mn pairs at 2.56 Å and in none of the Cr–Cr pairs at 3.62 Å.", "This is the lowest state found from 22 collinear starts. The list's distances and energies, per Cr or Mn atom, are from rougher runs with fewer k-points, on one structure close to the final one. With the two compared states relaxed and with the full k-points, this state lies 420 meV per Cr or Mn atom below parallel spins. The list leaves out further states, from −212 up."]}}